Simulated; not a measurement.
{"formula": "C8H8NO9Pr", "space_group": "P-1", "property": "orbital make-up of the electronic states", "method": {"name": "r²SCAN+rVV10, with Löwdin's projections of the states", "program": "our DFT code", "known_error": "In our tests on 61 crystals, our DFT code and VASP agreed within 0.05 eV on a centre and 1 point on a share nine times in ten, but another choice of orbitals often changes a share by 10 to 60% of itself, and typically moves a centre by 0.1 eV, or by 0.3 for an early metal's d and 0.7 for a metal's p."}, "notes": ["Our DFT code projects the states on free atoms' orbitals, made orthogonal by Löwdin's method, and our own script averages over energy, so counts and shares are approximate.", "A shell's centre is the mean energy of the middle 80% of its filled states, over all its element's atoms, and its marks are the means around their 10% and 90% points. Its count includes its share of the bonds, so a formally empty shell has one too.", "Energies are from the valence-band top, and states are counted down to −12 eV. A shell may have gaps between its marks, so its centre is a mean and needn't be a level. Weight in a distant band can pull a mark far out, and the centre too.", "The shares of the highest filled and the lowest empty state are means over any states that are degenerate with them. Those within 0.3 eV can differ, since a flatter band nearby can outweigh that state.", "The rest of the states lies in shells that aren't named, such as most elements' outer s, or in no orbital, as between the atoms. Most metals' empty p shells aren't projected on, so their neighbours' counts and shares take in part of that weight.", "The d shell of Pr is wide enough to take in part of the neighbours' states, so its weight in the filled states can be too high.", "The remaining notes are on the crystal's structure and ground state.", "Pr is calculated as trivalent, with its 4f electrons held in the core, so their moment and levels are left out. Its PAW file is pslibrary's, regenerated with an added f projector that was set by agreement with VASP.", "Pr's filled 4f level can really lie above the anions' bands, and narrow the gap greatly.", "The gap in r²SCAN+rVV10 is usually too narrow, unless a real 4f level lies inside it."], "caution": "Some of these results are doubtful; see the notes after them.", "structure": {"cell": {"a": 7.444, "b": 8.434, "c": 9.337, "alpha": 110.63, "beta": 103.9, "gamma": 100.37}, "sites": [["N", "2i", 0.1812, 0.4734, 0.3732], ["H", "2i", 0.0757, 0.3269, 0.9313], ["H", "2i", 0.059, 0.1601, 0.7806], ["H", "2i", 0.0118, 0.1335, 0.5266], ["H", "2i", 0.0983, 1.0941, -0.0007], ["H", "2i", 0.2319, 0.567, 0.334], ["H", "2i", 0.308, 0.1886, 0.0996], ["H", "2i", 0.315, 0.3819, 0.6954], ["H", "2i", 0.4109, 0.6078, 0.5856], ["Pr", "2i", 0.3471, 0.8475, 0.1085], ["C", "2i", 0.0119, 0.341, 0.2731], ["C", "2i", 0.0495, 0.785, 0.6652], ["C", "2i", 0.0616, 0.2308, 0.4833], ["C", "2i", 0.236, 0.9263, 0.7526], ["C", "2i", 0.2301, 0.37, 0.579], ["C", "2i", 0.2858, 0.4915, 0.5205], ["C", "2i", 0.4287, 0.4532, 0.0305], ["C", "2i", 0.4846, 0.905, 0.4952], ["O", "2i", 0.0098, 0.7907, 0.1462], ["O", "2i", 0.0707, 0.6588, 0.8606], ["O", "2i", 0.1988, 0.0932, 0.0871], ["O", "2i", 0.265, 0.0591, 0.7188], ["O", "2i", 0.2963, 0.5189, 0.0586], ["O", "2i", 0.3673, 0.9086, 0.8565], ["O", "2i", 0.3896, 0.7812, 0.358], ["O", "2i", 0.4584, 0.3175, 0.0461], ["O", "2i", 0.4444, 0.1111, 0.3768]], "relaxed_in": "r²SCAN+rVV10", "starting_structure": "a measured one from the Crystallography Open Database"}, "values": {"filled_shells": {"N 2p": {"electrons_per_atom": 3.7, "centre_eV": -6.48, "lower_mark_eV": -11.4, "upper_mark_eV": -1.6}, "H 1s": {"electrons_per_atom": 0.5, "centre_eV": -6.74, "lower_mark_eV": -9.9, "upper_mark_eV": -3.9}, "Pr 5d": {"electrons_per_atom": 1.1, "centre_eV": -4.2, "lower_mark_eV": -7.6, "upper_mark_eV": -1.2}, "C 2p": {"electrons_per_atom": 2.4, "centre_eV": -5.63, "lower_mark_eV": -10.5, "upper_mark_eV": -1.4}, "O 2p": {"electrons_per_atom": 4.7, "centre_eV": -3.65, "lower_mark_eV": -7.5, "upper_mark_eV": -1.0}}, "shares_within_0.3_eV_of_the_valence_band_top_percent": {"C 2p": 55, "O 2p": 35, "N 2p": 7, "Pr 5d": 1, "the rest": 2}, "shares_within_0.3_eV_of_the_conduction_band_bottom_percent": {"C 2p": 75, "N 2p": 11, "O 2p": 9, "Pr 5d": 1, "the rest": 4}, "shares_of_the_highest_filled_state_percent": {"C 2p": 61, "O 2p": 32, "N 2p": 5, "the rest": 2}, "shares_of_the_lowest_empty_state_percent": {"C 2p": 74, "N 2p": 12, "O 2p": 9, "Pr 5d": 1, "H 1s": 1, "the rest": 4}}, "ground_state": {"method": "r²SCAN+rVV10", "program": "our DFT code", "energy_above_hull_meV_per_atom": 119, "magnetic_order_without_4f_moments": "none"}, "notes_on_the_results": {"notes": ["What a shell has below the lowest energy that is counted, as in the 2s bands of N, O and F, is left out, so its count can be short. That limit may run through a band here, so the marks and centres of N 2p and C 2p may depend on it.", "The remaining notes are on the crystal's structure and ground state.", "The crystal's relaxation moved far from the starting structure."]}, "run_times": {"this_property": ["Our DFT code, r²SCAN+rVV10 single point with density of states (54 atoms, 48 k-points, 448-point k-mesh for the density of states): 2.6 min on 16 vCPUs (AMD EPYC)."]}}